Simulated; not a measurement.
{"formula": "CoAsS", "space_group": "Pca2_1", "property": "elastic stiffness", "method": {"name": "r²SCAN, from the stresses under strains of about 1% with the atoms relaxed, at 0 K", "program": "dft", "known_error": "In our tests of r²SCAN on semiconductors and insulators without moments, the bulk modulus was typically 6% from the measured one (167 crystals), and the shear modulus 4%, mostly too high (57)."}, "notes": ["The constants are the independent ones, in Voigt's notation, with x along a and y in the plane of a and b.", "The first three moduli are a polycrystal's, as Hill's means of Reuss's and Voigt's bounds, and they give the sound speeds and the Debye temperature. The hydrostatic bulk modulus is a single crystal's, in the limit of zero pressure. The minimum conductivity is Cahill's estimate of what vibrations alone would carry in the same solid fully disordered, at high temperature, and isn't the crystal's.", "An elastically stable crystal can still have unstable vibrations.", "The remaining notes are on the crystal's structure and ground state.", "A real form can lie above another if it is made at high pressure or temperature. DFT can also misrank two forms, as r²SCAN puts rutile above anatase, and hcp Co above bcc.", "The gap in r²SCAN is typically 20 to 30% too narrow, by our tests."], "caution": "The crystal's structure or ground state is in some doubt; see the notes after the results.", "values": {"bulk_modulus_GPa": 143, "shear_modulus_GPa": 120, "young_modulus_GPa": 281, "poisson_ratio": 0.17, "elastically_stable": true, "elastic_constants_GPa": {"C11": 344, "C12": 41.0, "C13": 44.0, "C22": 349, "C23": 40.8, "C33": 344, "C44": 103, "C55": 101, "C66": 104}, "density_g_per_cm3": 6.41, "hydrostatic_bulk_modulus_GPa": 143, "bulk_modulus_bounds_GPa": [143, 143], "shear_modulus_bounds_GPa": [118, 122], "universal_anisotropy_index": 0.19, "bulk_over_shear_modulus": 1.19, "young_moduli_along_x_y_z_GPa": [334, 340, 334], "linear_compressibilities_along_x_y_z_per_TPa": [2.33, 2.32, 2.34], "longitudinal_sound_speed_km_per_s": 6.88, "transverse_sound_speed_km_per_s": 4.33, "mean_sound_speed_km_per_s": 4.77, "debye_temperature_K": 584, "minimum_lattice_thermal_conductivity_W_per_m_K": 1.5}, "measured": ["The measured hardness is 11.3 GPa, a mean Vickers hardness, under 0.98 N, by microindentation, on grains of the natural mineral (Young, thesis, 1961).", "A hardness depends on the load, and on the sample's defects and grain size.", "Measured: density 6.3 g/cm³ (cobaltite, specific gravity).", "Measured: density 6.33 g/cm³."], "structure": {"cell": {"a": 5.561, "b": 5.567, "c": 5.556}, "sites": [["Co", "4a", 0.0051, 0.2408, 0], ["As", "4a", 0.1198, 0.6305, 0.1178], ["S", "4a", 0.1175, 0.1307, 0.3808]], "relaxed_in": "r²SCAN", "starting_structure": "a measured one from the Crystallography Open Database"}, "ground_state": {"method": "r²SCAN", "program": "dft", "energy_above_hull_meV_per_atom": 6, "magnetic_order": "none"}, "notes_on_the_results": {"notes": ["The remaining notes are on the crystal's structure and ground state.", "The crystal lies 6 meV per atom above another structure of this formula, one from the Materials Project in space group Pmn2_1."]}, "run_times": {"this_property": ["r²SCAN relaxation in a fixed cell for the elastic constants, 6 runs (12 atoms, 108 k-points, 4 steps): 18 to 24 s each on 16 vCPUs (AMD EPYC), summing to 2.0 min."]}}